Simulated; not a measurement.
{"formula": "Nb6FeSn", "space_group": "Pm-3", "property": "Bader charges", "method": {"name": "r²SCAN, with Bader's analysis of the density", "program": "our DFT code", "known_error": "In our tests on over 100 crystals, our DFT code's and VASP's mean charges of an element differed by 0.01 e in the median, and by about 0.3 e at most, in perchlorates, where our DFT code's match a calculation with all the electrons."}, "notes": ["A Bader charge is not an oxidation state: in a salt it's usually smaller, and in an alloy it also counts how the atoms share the space.", "Our own script averages the atoms' charges, and gives any maximum of the density on a bond between two like atoms of a non-metal or metalloid to those atoms.", "Electrons between the atoms, as in an electride, count as an atom's unless the density has a maximum there.", "The values leave out spin–orbit coupling.", "The remaining notes are on the crystal's structure and ground state.", "r²SCAN puts the magnetic metals Cr, Fe and Co too low in energy beside many of their compounds, so one that has been made can seem unstable, most of all where that element is among its competing phases.", "r²SCAN can give a metal moments that are too large, or that the real one lacks, and can choose the wrong order."], "structure": {"cell": {"a": 5.21}, "sites": [["Nb", "6f", 0.2396, 0, 0.5], ["Fe", "1a", 0, 0, 0], ["Sn", "1b", 0.5, 0.5, 0.5]], "relaxed_in": "r²SCAN", "starting_structure": "a calculated one from the Alexandria database"}, "values": {"mean_charges_e": {"Nb": 0.29, "Fe": -0.67, "Sn": -1.06}, "mean_basin_volumes_Å3": {"Nb": 17.2, "Fe": 16.2, "Sn": 22.0}}, "ground_state": {"method": "r²SCAN", "program": "our DFT code", "energy_above_hull_meV_per_atom": 50, "magnetic_order": "antiferromagnetic"}, "run_times": {"this_property": ["Our DFT code, r²SCAN single point with Bader charges (16 atoms, 300 k-points, spin-polarised): 39 s on 16 vCPUs (AMD EPYC)."]}}